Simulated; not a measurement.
{"formula": "YB3O6", "space_group": "Pca2_1", "property": "relaxed structure and formation energy", "method": {"name": "r²SCAN", "program": "dft", "known_error": "On oxides and halides in our tests, it missed measured formation enthalpies by 0.07 eV per atom and volumes by 1% on average. Its competing phases and elements may have used any of our builds. Put on one zero, their energies agreed within 0.13 meV per atom in nine of ten, but about one magnetic run in fifty ended in another state."}, "notes": ["A learned potential took the relaxation's first steps, and DFT finished it. No distortion of lower symmetry was looked for, except any that an order of spins or orbitals brings, so the crystal may be unstable against one.", "The hull is built from a list of measured and predicted phases of these elements, in the same method. Most of those were relaxed by a learned potential and then loosely by DFT, which in a few left the potential's cell as it was.", "In our tests the cohesive energies of 22 transition metals missed by 0.4 eV per atom on average, and a compound carries its elements' errors in proportion.", "A label such as B1 counts that element's sites, in the structure's order.", "The formation energy is relative to hcp Y (ferromagnetic in r²SCAN, unlike the real metal; the moments lower that metal by about 40 meV per Y atom), α-rhombohedral B and O₂ molecules.", "The relaxed crystal is itself among the listed phases, one from the Materials Project.", "The gap in r²SCAN is typically 20 to 30% too narrow, by our tests."], "values": {"formation_energy_eV_per_atom": -2.95, "energy_above_hull_meV_per_atom": 18, "cohesive_energy_eV_per_atom": 6.92, "band_gap_eV": 5.97, "gap_is_direct": false, "least_direct_gap_eV": 6.13, "density_g_per_cm3": 4.27, "volume_Å3_per_atom": 8.45, "magnetic_order": "none", "dimensions_of_bonding": 3, "is_polar": true, "nearest_neighbours_Å": {"B–O": 1.42, "Y–O": 2.29}, "neighbours": {"Y": "11 O (6 at 2.29 to 2.48 and 5 at 2.84 to 3.08 Å) [1 more O at 3.27 Å]", "B1, B2 and B3": "4 O at 1.42 to 1.55 Å", "O1": "3 B (1 at 1.52, 1 at 1.54 and 1 at 1.55 Å)", "O2 and O4": "2 B at 1.43 to 1.47 Å (120 to 126° apart) and 1 Y at 2.33 to 2.48 Å", "O3": "2 B at 1.42 and 1.45 Å (120° apart) and 2 Y at 2.84 and 3.08 Å", "O5": "1 B at 1.44 Å and 3 Y (1 at 2.29, 1 at 2.37 and 1 at 2.39 Å)", "O6": "2 B at 1.46 and 1.49 Å (117° apart) and 2 Y at 2.31 and 2.85 Å"}, "shortest_distances_of_other_pairs_Å": {"Y–B": 3.0, "Y–Y": 3.76}, "lowest_mixture_of_other_formulas": [{"formula": "YB5O9", "space_group": "P2_1/c", "share_of_atoms": 0.75, "formation_energy_eV_per_atom": -2.83, "structure_is_from": "the Materials Project"}, {"formula": "YBO3", "space_group": "Cmcm", "share_of_atoms": 0.25, "formation_energy_eV_per_atom": -3.377, "structure_is_from": "the Materials Project"}], "energy_above_that_mixture_meV_per_atom": 17}, "structure": {"cell": {"a": 18.208, "b": 4.387, "c": 4.231}, "sites": [["Y", "4a", 0.1646, 0.1899, 0], ["B", "4a", 0.0014, 0.8239, 0.0903], ["B", "4a", 0.074, 0.6722, 0.5634], ["B", "4a", 0.2126, 0.6505, 0.5191], ["O", "4a", 0.0152, 0.8651, 0.7316], ["O", "4a", 0.0629, 0.3557, 0.651], ["O", "4a", 0.069, 0.7278, 0.2263], ["O", "4a", 0.1458, 0.771, 0.6703], ["O", "4a", 0.2093, 0.3216, 0.5137], ["O", "4a", 0.2224, 0.7623, 0.1973]], "relaxed_in": "r²SCAN", "before_relaxation": {"source": "a calculated one from the Alexandria database", "space_group": "Pca2_1", "cell": {"a": 18.4, "b": 4.443, "c": 4.27}, "sites": [["Y", "4a", 0.1653, 0.1805, 0], ["B", "4a", 0.0013, 0.8248, 0.0983], ["B", "4a", 0.0738, 0.6712, 0.5699], ["B", "4a", 0.2126, 0.6445, 0.5229], ["O", "4a", 0.0163, 0.8668, 0.7407], ["O", "4a", 0.0627, 0.3564, 0.6563], ["O", "4a", 0.0686, 0.7316, 0.235], ["O", "4a", 0.1462, 0.7649, 0.6744], ["O", "4a", 0.2094, 0.3172, 0.5155], ["O", "4a", 0.2229, 0.7574, 0.2023]]}}, "notes_on_the_results": {"notes": ["Through its 11 O, Y shares faces with 4 Y, edges with 6 B, and corners with 4 Y and 7 B. Through its 4 O, B1 shares corners with 3 Y and 6 B (B–O–B 117 to 126°). Through its 4 O, B2 shares an edge with 1 Y, and corners with 3 Y and 5 B (B–O–B 117 to 126°). Through its 4 O, B3 shares edges with 5 Y, and corners with 1 Y and 3 B (B–O–B 117 to 120°).", "The crystal lies 18 meV per atom above another structure of this formula, one built by analogy in space group Pbcn. That structure has a formation energy of −2.968 eV per atom and 9.8 Å³ per atom, and is listed with 40 atoms in its primitive cell. On its own mesh of k-points, that structure's gap is 5.8 eV in r²SCAN.", "No moments survive from a start with parallel spins.", "The band gap is indirect, from the zone-boundary point k = (0.5, 0.5, 0) to Γ. The least direct gap lies at a point near k = (0.33, 0.27, 0.04). Here k is in the reciprocal axes of the conventional cell."]}, "run_times": {"relaxation_and_ground_state": ["The learned potential PET-MAD, first guess at the structure, which DFT may not use (40 atoms): 31 s on 4 vCPUs (AMD EPYC).", "r²SCAN single point, 2 runs (40 atoms): 14 s (140 k-points) and 36 s (30 k-points, spin-polarised) on 16 vCPUs.", "r²SCAN relaxation (40 atoms, 30 k-points, 5 steps): 12 s on 16 vCPUs (AMD EPYC).", "r²SCAN single point with band energies, 2 runs (40 atoms, 30 k-points): 14 s (bands at 39 k-points) and 24 s (bands at 52 k-points) on 16 vCPUs.", "Together these used 29 vCPU-minutes."]}}